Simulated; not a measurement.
{"formula": "CdGeAs2", "space_group": "I-42d", "property": "an insulator's onset of absorption, refractive index and limiting solar efficiency", "method": {"name": "an absorption spectrum, starting from the crystal as relaxed in r²SCAN+rVV10", "program": "dft", "settings": {"gap": "G0W0", "wavelength": 589, "thickness": 500}, "run_in": "r²SCAN+rVV10", "by_quantity": ["optical gap: r²SCAN+rVV10 with independent particles and G₀W₀'s gap, where absorption reaches 1 per μm", "band gap: G₀W₀ from r²SCAN", "birefringence: r²SCAN+rVV10 with independent particles and G₀W₀'s gap, at long wavelengths; in size", "electronic permittivity: r²SCAN+rVV10 with independent particles and G₀W₀'s gap; a mean over directions", "refractive index: r²SCAN+rVV10 with independent particles and G₀W₀'s gap, at long wavelengths; a mean over directions"], "in_general": "Direct transitions are summed as independent particles, usually on r²SCAN's bands, and all are moved by one shift, to the chosen method's least direct gap. Excitons, local fields, phonons and spin–orbit coupling are left out. Abbe numbers are typically a quarter too high, and absorption near the edge is often only half the measured. The DFT code gives the shifted dielectric function and the gap's transitions, from few k-points, since it interpolates by k·p theory. Our own scripts work out the absorption, indices, Kane energy and a film's limiting efficiency under NREL's ASTM G173 spectrum.", "caveats": ["A shift to G₀W₀'s gap, with no excitons to draw the absorption back down, tends to make the index and its dispersion too low, most where the gap is wide."]}, "notes": ["A shift to G₀W₀'s gap, with no excitons to draw the absorption back down, tends to make the index and its dispersion too low, most where the gap is wide. Our tests of the index and the Abbe number were with HSE06's gap."], "caution": "Some of these results are doubtful; see the notes after them.", "structure": {"cell": {"a": 5.956, "c": 11.243}, "sites": [["Cd", "4a", 0, 0, 0], ["Ge", "4b", 0, 0, 0.5], ["As", "8d", 0.2784, 0.25, 0.125]], "relaxed_in": "r²SCAN+rVV10", "starting_structure": "a calculated one from the Materials Project"}, "values": {"photon_energy_at_which_absorption_reaches_1_per_μm_in_eV": 0.68, "height_of_the_onset_of_absorption_above_the_band_gap_in_eV": 0.26, "Kane_energy_of_the_transition_across_the_least_direct_gap_in_eV": 4.75, "spread_of_the_onset_of_absorption_between_polarisations_in_eV": 0.29, "absorption_coefficient_at_589_nm_in_per_μm": 34.53, "limiting_solar_efficiency_of_a_film_500_nm_thick_in_%": 9.4, "refractive_index_at_589_nm": 4.33, "refractive_index_at_589_nm_if_that_lies_below_the_direct_gap": null, "long-wave_refractive_index_by_independent_particles": 3.7, "electronic_permittivity_by_independent_particles": 13.71, "birefringence_at_589_nm": 0.527, "birefringence_at_589_nm_if_that_lies_below_the_direct_gap": null, "long-wave_birefringence_by_independent_particles": 0.128, "Abbe_number": null, "band_gap_by_G₀W₀_to_which_the_spectrum_is_moved_in_eV": 0.42}, "notes_on_the_results": {"notes": ["Optical spectrum by independent particles, in the DFT code with r²SCAN+rVV10, without excitons, local fields, phonons or spin–orbit coupling. Every transition is moved up by 0.25 eV, which makes the least direct gap the same as in G₀W₀ from r²SCAN, 0.42 eV. That is also its band gap.", "The transition across r²SCAN+rVV10's least direct gap, at Γ, is allowed: its Kane energy 2|p|²/m is 4.75 eV, as a mean over polarisations (0.00 across c and 14 along c).", "Averaged over polarisations, absorption reaches 1 per μm (10⁴ cm⁻¹) at 0.68 eV, which is 0.26 eV above the band gap of 0.42 eV, and 10 per μm at 1.80 eV. At 589 nm (2.10 eV) it is 35 per μm.", "Some polarisation reaches 1 per μm at 0.45 eV, and at 0.74 eV all of them do, a spread of 0.29 eV. By axis, it is first reached at 0.74 eV across c and 0.45 eV along c.", "Up to 7 eV, the mean ε₂ has peaks of 14 at 2.3 eV and 16 at 3.8 eV.", "With the ions held, the mean permittivity is 13.71 in the static limit, for a long-wave index of 3.70 and a birefringence of 0.128. At 589 nm the mean refractive index is 4.33 (4.52 across c and 3.99 along c), with a birefringence of 0.527. That photon's energy lies above the direct gap, so the index there is the real part of a complex one, and can change fast with the wavelength. The mean index doesn't rise from 656 nm to 486, where it is 4.72 and 3.25, so it has no Abbe number.", "Sunlight (AM1.5G) offers 66.8 mA/cm² above the band gap of 0.42 eV, of which a film 500 nm thick on a mirror, with no reflection at its front, absorbs 60.6. With only the radiative loss of a perfect absorber with that gap, the film's efficiency would be 9.4%.", "The shift exceeds the gap that it corrects, so the strength of the absorption near the edge is uncertain."]}, "run_times": {"this_calculation": ["G₀W₀@r²SCAN quasiparticle energies with their ground state, 5 runs (8 atoms): from 34 s (4 k-points, 517 bands, 100 eV screening cutoff) to 13 min (4 k-points, 1,963 bands, 260 eV screening cutoff) on 4 vCPUs (AMD EPYC), summing to 22 min.", "G₀W₀@r²SCAN quasiparticle energies with their ground state (8 atoms, 75 k-points, 517 bands, 100 eV screening cutoff): 12 min on 16 vCPUs (Intel Xeon).", "r²SCAN+rVV10 single point with band energies (8 atoms, 147 k-points, bands at 11 k-points): 14 s on 4 vCPUs (AMD EPYC).", "r²SCAN+rVV10 single point with independent-particle optics, 2 runs (8 atoms, 200 k-points): 46 s (1 k-point for the optics, 11 empty bands) and 7.0 min (37 empty bands) on 4 vCPUs.", "Together these used 5.1 vCPU-hours."]}}